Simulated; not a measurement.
{"property": "adsorption energy", "adsorbate": "SiH3(NMe2)", "adsorbate_name": "(dimethylamino)silane", "adsorbate_formula": "C2H9NSi", "surface": "bare Ag(111)", "series": ["Adsorption of SiH3(NMe2) on the close-packed faces of bare metals, changing the metal"], "definition": "The energy of the slab with one adsorbate, less those of the relaxed clean slab and the free adsorbate, so that a negative one means binding. It has no zero-point, thermal or spin–orbit term.", "method": "Plane-wave PAW DFT, with a dipole correction and Gaussian smearing of 0.2 eV, extrapolated to none. r²SCAN+rVV10 relaxed the slabs at a cutoff of 570 eV with a shifted 2×2 mesh, and their energies are single points with a shifted 4×4 mesh. rev-vdW-DF2 and vdW-DF2 each relaxed the lowest structure and its references again, with no search of its own (so a looser form may be lower in it) and with the slab scaled to its own lattice, at 510 eV (570 for vdW-DF2). The free adsorbate is in a box, at Γ with 0.01 eV of smearing, relaxed from a conformer that the learned potential OrbMol chose. The DFT code's cutoffs are the middle of a smooth edge, and its single points have its search for lower electronic states. The slab's runs have no spin.", "slab": "The slab was cut from the bulk crystal, with 4 atomic layers. The lowest 2 are held at the bulk's places. Its cell has 64 Ag, and one adsorbate on one side, which is 0.87 per nm².", "search": "The learned potential PET-MAD with D3 and another learned potential proposed poses from 240 starts and 48 further moves. DFT took a few steps in 10 trials, and went on to relax 4. The search was for the whole molecule, and didn't look for its reactions, whose products may lie much lower. Starts were put in contact, so a barrier may lie between the gas and a structure here.", "known_errors": "Against 16 measured energies of NH₃ and small organic molecules on Cu, Ag, Au and Pt, r²SCAN+rVV10 failed our check. It missed them by 0.22 eV on average (31% of their mean), always binding too strongly, and changes between like cases by 0.22 eV (42%). The other methods' errors in the energies were 11% in rev-vdW-DF2, 34% in vdW-DF2 and 55% in RPBE (4 cases). None of those adsorbates had Si. Against the RPA on its own structures, on Cu, Ru, Mo and TiN, r²SCAN+rVV10 bound molecules more strongly by 0.42 eV on average (44%, in 38 cases), and atoms and radicals by 0.45 eV (12%, in 17). rev-vdW-DF2 did so by 21% and 13%. In 70 random cases, two searches that were at least as thorough as this one differed by over 0.05 eV in five (by up to 1.2 eV, or about 50%), and in a sixth only one of them found a minimum with the molecule whole. So a lower structure is missed in a few per cent or more. In 25 cases, 1.3 to 2 times the area moved the energy by 0.02 eV on average (1%), and 0.19 at most. On ten metallic faces two more held layers moved CO's and O's energies by 0.06 eV on average (2%), and by 0.13 at most.", "adsorption_energy_eV": {"r²SCAN+rVV10": -0.82, "rev-vdW-DF2": -0.62, "vdW-DF2": -0.5}, "agreement": "The 3 functionals agree on the sign. They span 0.32 eV, or 39% of r²SCAN+rVV10's value.", "log10_of_the_desorption_rate_per_s": {"about": "Only an estimate, which takes the binding energy for the barrier. Its prefactor of 1e16 per second is assumed, and could be off by two or three powers of ten. Each 0.1 eV of error in the energy is about another, and r²SCAN+rVV10 mostly binds too strongly, so the true rate is probably higher, and may lie outside the range. A reaction may come first.", "150 °C": {"r²SCAN+rVV10": 6, "range_over_the_functionals": [6, 10]}, "300 °C": {"r²SCAN+rVV10": 9, "range_over_the_functionals": [9, 12]}}, "in_r²SCAN+rVV10": {"geometry": {"about": "A bond here is a distance within 0.4 Å of the sum of two covalent radii, or 0.3 Å with H, and a partial one within about 0.7 Å.", "binding": "Its N is near enough to the surface's Ag for a long or partial bond.", "bonds_to_the_surface": {"adsorbate N (which had bonds to 2 C and 1 Si) to surface Ag": {"ang": [2.57], "bond_index_ICOBI": [0.1]}}, "height_of_its_lowest_N_over_the_outermost_Ag_ang": 2.65, "its_most_changed_bonds_free_and_adsorbed_ang": {"Si–N": [[1.717, 1.752]], "C–N": [[1.45, 1.468], [1.45, 1.468]]}, "angles_free_and_adsorbed_deg": {"at its bonded N": [[112.9, 120.3, 120.3], [110.4, 113.5, 113.5]]}, "largest_move_in_the_slab_but_for_H_ang": {"Ag": 0.07}, "shortest_distance_to_its_periodic_images_ang": 6.82}, "parts_of_the_energy_eV": {"straining_the_slab": 0.02, "straining_the_adsorbate": 0.06, "joining_the_two_in_those_shapes": -0.9}, "rVV10's_term_within_the_whole_eV": -0.46, "bader_charges_e": {"net_on_the_adsorbate's_atoms": 0.02, "at_its_closest_bonds_before_and_after": {"adsorbate N (which had bonds to 2 C and 1 Si)": [-1.54, -1.48], "surface Ag": [-0.02, 0.08]}}, "dipole_of_the_free_adsorbate_debye": 1.03, "work_function_clean_and_covered_eV": [4.51, 3.76], "d_band_centre_of_the_clean_site_from_the_fermi_level_eV": {"Ag": -4.39}, "other_relaxed_structures": [{"binding": "1 of its H is bonded to 1 Ag of the surface.", "closest_bonds": ["adsorbate H (which had bonds to 1 Si) to surface Ag, 2.02 Å"], "energy_from_the_same_zero_eV": -0.61}], "structure": {"about": "In Å, from the slab's nearest atom, with z along the outward normal.", "cell_ang": [[11.53, 0.0, 0.0], [-5.765, 9.985, 0.0], [0.0, 0.0, 28.0]], "adsorbate": ["Si -0.05 -1.66 3.05", "H -1.19 -2.42 2.48", "H 0.03 -0.29 2.48", "H -0.22 -1.56 4.53", "C 2.64 -1.82 3.11", "N 1.43 -2.51 2.66", "C 1.44 -3.91 3.11", "H 3.52 -2.31 2.69", "H 2.73 -1.83 4.20", "H 2.64 -0.79 2.75", "H 2.31 -4.43 2.69", "H 1.48 -3.99 4.20", "H 0.54 -4.43 2.75"], "nearest_atoms_of_the_slab": ["Ag 0.00 0.00 0.00", "Ag -1.46 -2.53 0.00", "Ag 1.45 -2.52 0.08", "Ag 2.90 -5.03 -0.01", "Ag 4.34 -2.53 -0.01", "Ag -0.01 -5.04 -0.02", "Ag 2.90 -0.01 -0.02", "Ag -2.89 -0.02 -0.01", "Ag -2.89 -5.02 0.01", "Ag 1.44 2.48 0.01"]}}, "as_the_other_functionals_relaxed_it": {"rev-vdW-DF2": {"lattice_longer_by_percent": 0.8, "distance_from_its_N_to_Ag_ang": 2.63}, "vdW-DF2": {"lattice_longer_by_percent": 6.2, "binding": "No atom of it is within bonding distance of the surface, and it has no ordinary hydrogen bond.", "distance_from_its_N_to_Ag_ang": 2.98}}, "orbital_levels_from_the_vacuum_eV": {"about": "An empty level within 1.2 eV of the vacuum is left out.", "r²SCAN+rVV10": {"free_adsorbate": {"highest_filled": -5.36}}}, "runs_below": "They are those on the slab with its adsorbate, and any that ran out of memory. The references' had like inputs, and are left out with their warnings. The first steps were stopped after six on purpose, which the DFT code can call a failure.", "run_times": ["relaxations with a learned potential, and not DFT (77 atoms): 21 s on one shared H100.", "search for poses with the learned potential PET-MAD-S 1.6.0 and D3 (77 atoms): 752 s on 16 vCPUs (Intel Xeon).", "r²SCAN+rVV10 first steps from several poses in the DFT code, 3 runs (77 atoms): 752 to 2,744 s each on 8 vCPUs (Intel Xeon).", "r²SCAN+rVV10 relaxation, 3 runs (77 atoms): 152 to 510 s each on 8 vCPUs (AMD EPYC, Intel Xeon).", "r²SCAN+rVV10 single point, 2 runs (77 atoms): 682 to 769 s each on 16 vCPUs (AMD EPYC, Intel Xeon).", "rev-vdW-DF2 relaxation (77 atoms): 207 s on 8 vCPUs (Intel Xeon).", "rev-vdW-DF2 single point (77 atoms): 149 s on 16 vCPUs (Intel Xeon).", "vdW-DF2 relaxation (77 atoms): 880 s on 8 vCPUs (Intel Xeon).", "vdW-DF2 single point (77 atoms): 298 s on 16 vCPUs (Intel Xeon)."]}